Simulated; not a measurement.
{"series": "Capture at the (+1/0) level of Ge_Ga in β-Ga₂O₃, alone and with a neighbouring defect", "what_changes": "the neighbour", "about": "These values are gathered from the members' own records, and the series may have further members that aren't given here. A pair of members is compared in the methods that have both. The methods disagree on it if two put it in opposite orders, each by more than any stated margin, and it's otherwise too close to tell if one is within that margin. Signs are counted likewise. A percentage is null where the mean size is within the margin. Agreement between methods doesn't show that they're right.", "quantities": [{"quantity": "the level above the valence band, in eV", "methods_and_checks": ["DFT, in supercells of 120 to 224 sites, with the screened hybrid HSE06, r²SCAN with 1/ε∞ of exact exchange (DD-r²SCAN), the middle-range hybrid HISS and plain r²SCAN. Each has its own band edges and its own curves, along the line between the two charges' minima. A small v is a vacancy. HSE06's levels passed their lab check, missing 55 measured ones, mostly in Si, Ge and GaN, by 0.13 eV on average (10% of the gap), while HISS's and r²SCAN's failed it. HSE06's differences within a host missed by 0.14 eV, nearly their own mean size, its only three in oxides were about 0.4 eV too shallow, and no gate oxide or silicon nitride was checked."], "members": [{"member": "Be_Ga–Ge_Ga", "note": "It lies on site 1 of Ga's 2 kinds (4 O at a mean 1.84 Å in the crystal) and site 1 of Ga's 2 kinds (4 O at a mean 1.84 Å in the crystal).", "HSE06": 0.86, "DD-r²SCAN": 1.69, "HISS": 1.53, "r²SCAN": 0.06}, {"member": "C_O–Ge_Ga", "note": "It lies on site 1 of Ga's 2 kinds (4 O at a mean 1.84 Å in the crystal) and site 3 of O's 3 kinds (3 Ga at a mean 1.87 Å in the crystal). Its own record has further notes.", "HSE06": 3.07, "DD-r²SCAN": 3.53, "HISS": 3.62, "r²SCAN": 1.98}, {"member": "F_O–Ge_Ga", "note": "It lies on site 1 of Ga's 2 kinds (4 O at a mean 1.84 Å in the crystal) and site 1 of O's 3 kinds (3 Ga at a mean 1.91 Å in the crystal). +1 is never the stable charge. Its own record has further notes.", "HSE06": 3.45, "DD-r²SCAN": 4.27, "HISS": 4.18, "r²SCAN": 2.58}, {"member": "Ge_Ga–Mg_Ga", "note": "It lies on site 1 of Ga's 2 kinds (4 O at a mean 1.84 Å in the crystal) and site 2 of Ga's 2 kinds (6 O at a mean 2.00 Å in the crystal). It's outside the gap in r²SCAN.", "HSE06": 0.48, "DD-r²SCAN": 1.16, "r²SCAN": -0.08}, {"member": "Cl_O–Ge_Ga", "note": "It lies on site 1 of Ga's 2 kinds (4 O at a mean 1.84 Å in the crystal) and site 1 of O's 3 kinds (3 Ga at a mean 1.91 Å in the crystal). +1 is never the stable charge. Its own record has further notes. In Cl_O–Ge_Ga(0), Ge has left its site.", "HSE06": 3.66, "DD-r²SCAN": 4.5, "HISS": 4.41, "r²SCAN": 2.78}, {"member": "Ca_Ga–Ge_Ga", "note": "It lies on site 1 of Ga's 2 kinds (4 O at a mean 1.84 Å in the crystal) and site 2 of Ga's 2 kinds (6 O at a mean 2.00 Å in the crystal). It's outside the gap in r²SCAN.", "HSE06": 0.51, "HISS": 1.13, "r²SCAN": -0.08}, {"member": "Fe_Ga–Ge_Ga", "note": "It lies on site 1 of Ga's 2 kinds (4 O at a mean 1.84 Å in the crystal) and site 2 of Ga's 2 kinds (6 O at a mean 2.00 Å in the crystal). Its own record has further notes.", "HSE06": 3.27, "DD-r²SCAN": 4.08, "HISS": 3.59, "r²SCAN": 2.7}, {"member": "Ge_Ga–Zn_Ga", "note": "It lies on site 1 of Ga's 2 kinds (4 O at a mean 1.84 Å in the crystal) and site 1 of Ga's 2 kinds (4 O at a mean 1.84 Å in the crystal).", "HSE06": 0.71, "DD-r²SCAN": 1.46, "r²SCAN": 0.09}]}, {"quantity": "the mean of the two charges' relaxation energies, in eV", "methods_and_checks": ["DFT, in supercells of 120 to 224 sites, with the screened hybrid HSE06, r²SCAN with 1/ε∞ of exact exchange (DD-r²SCAN), the middle-range hybrid HISS and plain r²SCAN. Each has its own band edges and its own curves, along the line between the two charges' minima. A small v is a vacancy. These missed their lab check: 20 in HSE06, mostly in GaN, were too large by 0.17 eV on average (53% of their mean), as an offset and not a factor, though changes within a host were good to 28%."], "members": [{"member": "Be_Ga–Ge_Ga", "note": "It lies on site 1 of Ga's 2 kinds (4 O at a mean 1.84 Å in the crystal) and site 1 of Ga's 2 kinds (4 O at a mean 1.84 Å in the crystal). HSE06's and r²SCAN's rest on an extended curve.", "HSE06": 1.41, "DD-r²SCAN": 1.61, "HISS": 1.73}, {"member": "C_O–Ge_Ga", "note": "It lies on site 1 of Ga's 2 kinds (4 O at a mean 1.84 Å in the crystal) and site 3 of O's 3 kinds (3 Ga at a mean 1.87 Å in the crystal). Its own record has further notes. HSE06's, DD-r²SCAN's, HISS's and r²SCAN's rest on an extended curve.", "r²SCAN": 2.14}, {"member": "F_O–Ge_Ga", "note": "It lies on site 1 of Ga's 2 kinds (4 O at a mean 1.84 Å in the crystal) and site 1 of O's 3 kinds (3 Ga at a mean 1.91 Å in the crystal). +1 is never the stable charge. Its own record has further notes. r²SCAN's rests on an extended curve.", "HSE06": 1.23, "DD-r²SCAN": 1.36, "HISS": 1.46}, {"member": "Ge_Ga–Mg_Ga", "note": "It lies on site 1 of Ga's 2 kinds (4 O at a mean 1.84 Å in the crystal) and site 2 of Ga's 2 kinds (6 O at a mean 2.00 Å in the crystal). HSE06's and r²SCAN's rest on an extended curve.", "HSE06": 1.16, "DD-r²SCAN": 1.27, "HISS": 1.36, "r²SCAN": 0.4}, {"member": "Cl_O–Ge_Ga", "note": "It lies on site 1 of Ga's 2 kinds (4 O at a mean 1.84 Å in the crystal) and site 1 of O's 3 kinds (3 Ga at a mean 1.91 Å in the crystal). +1 is never the stable charge. Its own record has further notes. In Cl_O–Ge_Ga(0), Ge has left its site. HSE06's and r²SCAN's rest on an extended curve.", "HSE06": 1.21, "DD-r²SCAN": 1.36, "HISS": 1.46, "r²SCAN": 1.03}, {"member": "Ca_Ga–Ge_Ga", "note": "It lies on site 1 of Ga's 2 kinds (4 O at a mean 1.84 Å in the crystal) and site 2 of Ga's 2 kinds (6 O at a mean 2.00 Å in the crystal). HSE06's and r²SCAN's rest on an extended curve.", "HSE06": 1.14, "DD-r²SCAN": 1.34, "HISS": 1.43}, {"member": "Fe_Ga–Ge_Ga", "note": "It lies on site 1 of Ga's 2 kinds (4 O at a mean 1.84 Å in the crystal) and site 2 of Ga's 2 kinds (6 O at a mean 2.00 Å in the crystal). Its own record has further notes. r²SCAN's rests on an extended curve.", "HSE06": 0.93, "DD-r²SCAN": 1.0}, {"member": "Ge_Ga–Zn_Ga", "note": "It lies on site 1 of Ga's 2 kinds (4 O at a mean 1.84 Å in the crystal) and site 1 of Ga's 2 kinds (4 O at a mean 1.84 Å in the crystal). HSE06's and r²SCAN's rest on an extended curve.", "HSE06": 1.16, "DD-r²SCAN": 1.3, "HISS": 1.38, "r²SCAN": 0.7}]}, {"quantity": "the classical barrier to capturing an electron, in eV, where the level is in the gap and the curves give one under 2.5", "methods_and_checks": ["DFT, in supercells of 120 to 224 sites, with the screened hybrid HSE06, r²SCAN with 1/ε∞ of exact exchange (DD-r²SCAN), the middle-range hybrid HISS and plain r²SCAN. Each has its own band edges and its own curves, along the line between the two charges' minima. A small v is a vacancy. These missed their lab check: half of 16 in HSE06 were 0.12 to 2.3 eV where the measured activation energy is under 0.09, so a high one doesn't show that the real capture is slow."], "members": [{"member": "Be_Ga–Ge_Ga", "note": "It lies on site 1 of Ga's 2 kinds (4 O at a mean 1.84 Å in the crystal) and site 1 of Ga's 2 kinds (4 O at a mean 1.84 Å in the crystal)."}, {"member": "C_O–Ge_Ga", "note": "It lies on site 1 of Ga's 2 kinds (4 O at a mean 1.84 Å in the crystal) and site 3 of O's 3 kinds (3 Ga at a mean 1.87 Å in the crystal). Its own record has further notes. HSE06's, HISS's and r²SCAN's rest on an extended curve."}, {"member": "F_O–Ge_Ga", "note": "It lies on site 1 of Ga's 2 kinds (4 O at a mean 1.84 Å in the crystal) and site 1 of O's 3 kinds (3 Ga at a mean 1.91 Å in the crystal). +1 is never the stable charge. Its own record has further notes. r²SCAN's rests on an extended curve.", "HSE06": 0.04, "DD-r²SCAN": 0.0, "HISS": 0.01, "r²SCAN": 0.08}, {"member": "Ge_Ga–Mg_Ga", "note": "It lies on site 1 of Ga's 2 kinds (4 O at a mean 1.84 Å in the crystal) and site 2 of Ga's 2 kinds (6 O at a mean 2.00 Å in the crystal)."}, {"member": "Cl_O–Ge_Ga", "note": "It lies on site 1 of Ga's 2 kinds (4 O at a mean 1.84 Å in the crystal) and site 1 of O's 3 kinds (3 Ga at a mean 1.91 Å in the crystal). +1 is never the stable charge. Its own record has further notes. In Cl_O–Ge_Ga(0), Ge has left its site.", "HSE06": 0.08, "DD-r²SCAN": 0.01, "HISS": 0.04}, {"member": "Ca_Ga–Ge_Ga", "note": "It lies on site 1 of Ga's 2 kinds (4 O at a mean 1.84 Å in the crystal) and site 2 of Ga's 2 kinds (6 O at a mean 2.00 Å in the crystal)."}, {"member": "Fe_Ga–Ge_Ga", "note": "It lies on site 1 of Ga's 2 kinds (4 O at a mean 1.84 Å in the crystal) and site 2 of Ga's 2 kinds (6 O at a mean 2.00 Å in the crystal). Its own record has further notes. r²SCAN's rests on an extended curve.", "HSE06": 0.0, "DD-r²SCAN": 0.06, "r²SCAN": 0.05}, {"member": "Ge_Ga–Zn_Ga", "note": "It lies on site 1 of Ga's 2 kinds (4 O at a mean 1.84 Å in the crystal) and site 1 of Ga's 2 kinds (4 O at a mean 1.84 Å in the crystal)."}]}, {"quantity": "the classical barrier to capturing a hole, in eV, where the level is in the gap and the curves give one under 2.5", "methods_and_checks": ["DFT, in supercells of 120 to 224 sites, with the screened hybrid HSE06, r²SCAN with 1/ε∞ of exact exchange (DD-r²SCAN), the middle-range hybrid HISS and plain r²SCAN. Each has its own band edges and its own curves, along the line between the two charges' minima. A small v is a vacancy. These missed their lab check: half of 16 in HSE06 were 0.12 to 2.3 eV where the measured activation energy is under 0.09, so a high one doesn't show that the real capture is slow."], "members": [{"member": "Be_Ga–Ge_Ga", "note": "It lies on site 1 of Ga's 2 kinds (4 O at a mean 1.84 Å in the crystal) and site 1 of Ga's 2 kinds (4 O at a mean 1.84 Å in the crystal). HSE06's, DD-r²SCAN's and r²SCAN's rest on an extended curve.", "HSE06": 0.04, "DD-r²SCAN": 0.0, "HISS": 0.0}, {"member": "C_O–Ge_Ga", "note": "It lies on site 1 of Ga's 2 kinds (4 O at a mean 1.84 Å in the crystal) and site 3 of O's 3 kinds (3 Ga at a mean 1.87 Å in the crystal). Its own record has further notes. HSE06's is not found, as the level stops moving."}, {"member": "F_O–Ge_Ga", "note": "It lies on site 1 of Ga's 2 kinds (4 O at a mean 1.84 Å in the crystal) and site 1 of O's 3 kinds (3 Ga at a mean 1.91 Å in the crystal). +1 is never the stable charge. Its own record has further notes."}, {"member": "Ge_Ga–Mg_Ga", "note": "It lies on site 1 of Ga's 2 kinds (4 O at a mean 1.84 Å in the crystal) and site 2 of Ga's 2 kinds (6 O at a mean 2.00 Å in the crystal). HSE06's and DD-r²SCAN's rest on an extended curve.", "HSE06": 0.07, "DD-r²SCAN": 0.0, "HISS": 0.02}, {"member": "Cl_O–Ge_Ga", "note": "It lies on site 1 of Ga's 2 kinds (4 O at a mean 1.84 Å in the crystal) and site 1 of O's 3 kinds (3 Ga at a mean 1.91 Å in the crystal). +1 is never the stable charge. Its own record has further notes. In Cl_O–Ge_Ga(0), Ge has left its site."}, {"member": "Ca_Ga–Ge_Ga", "note": "It lies on site 1 of Ga's 2 kinds (4 O at a mean 1.84 Å in the crystal) and site 2 of Ga's 2 kinds (6 O at a mean 2.00 Å in the crystal). HSE06's and DD-r²SCAN's rest on an extended curve.", "HSE06": 0.07, "DD-r²SCAN": 0.0, "HISS": 0.01}, {"member": "Fe_Ga–Ge_Ga", "note": "It lies on site 1 of Ga's 2 kinds (4 O at a mean 1.84 Å in the crystal) and site 2 of Ga's 2 kinds (6 O at a mean 2.00 Å in the crystal). Its own record has further notes."}, {"member": "Ge_Ga–Zn_Ga", "note": "It lies on site 1 of Ga's 2 kinds (4 O at a mean 1.84 Å in the crystal) and site 1 of Ga's 2 kinds (4 O at a mean 1.84 Å in the crystal). HSE06's, DD-r²SCAN's and r²SCAN's rest on an extended curve.", "HSE06": 0.02, "DD-r²SCAN": 0.02, "HISS": 0.0}]}]}